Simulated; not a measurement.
{"formula": "Ti4Ta2In", "space_group": "C2/m", "property": "Bader charges", "method": {"name": "r²SCAN, with Bader's analysis of the density", "program": "our DFT code", "known_error": "In our tests on over 100 crystals, our DFT code's and VASP's mean charges of an element differed by 0.01 e in the median, and by about 0.3 e at most, in perchlorates, where our DFT code's match a calculation with all the electrons."}, "notes": ["Sites are numbered by element in the order of the structure's list, and are given only where an element's atoms differ by 0.05 e or more.", "A Bader charge is not an oxidation state: in a salt it's usually smaller, and in an alloy it also counts how the atoms share the space.", "Our own script averages the atoms' charges, and gives any maximum of the density on a bond between two like atoms of a non-metal or metalloid to those atoms.", "Electrons between the atoms, as in an electride, count as an atom's unless the density has a maximum there.", "The values leave out spin–orbit coupling.", "The remaining notes are on the crystal's structure and ground state.", "r²SCAN can give a metal moments that are too large, or that the real one lacks, and can choose the wrong order."], "structure": {"cell": {"a": 18.985, "b": 4.702, "c": 2.869, "beta": 95.05}, "sites": [["Ti", "4i", 0.1473, 0, 0.4337], ["Ti", "4i", 0.4247, 0, 0.3404], ["Ta", "4i", 0.2859, 0, 0.8594], ["In", "2a", 0, 0, 0]], "relaxed_in": "r²SCAN", "starting_structure": "a calculated one from the Alexandria database"}, "values": {"mean_charges_e": {"Ti": 0.69, "Ta": -0.77, "In": -1.21}, "charges_of_unlike_sites_e": {"Ti1": 0.75, "Ti2": 0.63}, "mean_basin_volumes_Å3": {"Ti": 14.1, "Ta": 22.5, "In": 26.3}}, "ground_state": {"method": "r²SCAN", "program": "our DFT code", "energy_above_hull_meV_per_atom": 52, "magnetic_order": "ferromagnetic"}, "run_times": {"this_property": ["Our DFT code, r²SCAN single point with Bader charges (7 atoms, 784 k-points, spin-polarised): 49 s on 16 vCPUs (AMD EPYC)."]}}